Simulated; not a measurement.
{"material": "amorphous Si₈₉B₁₁ oxynitride with 10% N", "nominal_atomic_percent": {"B": 3.86, "N": 6.49, "O": 58.45, "Si": 31.2}, "how_its_cells_were_made": "The learned potential PET-MAD-S 1.6 cooled 6 melts of about 98 atoms (starting temperature 4200 to 4500 K) at 120 K/ps, with its pressure corrected to DFT's, to 45% of their starting temperature, and then to 300 K in a few ps. VASP, in r²SCAN+rVV10 without spin, then relaxed each glass's atoms and volume at 0 K. Springs kept the hot anions from pairing. So fast a quench leaves more disorder than a real glass has, and the composition may really crystallise or unmix.", "cell": "Number 3 of 6. One cell's values scatter about the glass's.", "atoms_in_the_cell": {"B": 4, "N": 6, "O": 57, "Si": 30}, "structure": {"method": "A learned potential's quench, last relaxed in r²SCAN+rVV10 by our DFT code.", "cubic_cell_side_angstrom": 10.795, "positions_angstrom": {"B": [[3.02, 7.61, 1.66], [10.7, 8.03, 8.99], [0.79, 4.68, 9.82], [10.71, 9.35, 3.47]], "N": [[6.4, 6.4, 6.95], [2.09, 6.53, 1.6], [5.68, 9.01, 0.68], [0.8, 1.58, 7.5], [3.92, 4.44, 2.42], [5.4, 3.75, 6.7]], "O": [[2.93, 1.85, 3.05], [3.49, 10.59, 0.62], [5.39, 9.11, 6.85], [10.33, 5.23, 9.95], [3.2, 7.99, 0.26], [7.73, 9.62, 9.85], [3.54, 5.66, 6.68], [7.66, 5.24, 9.14], [2.52, 1.24, 9.4], [10.12, 9.24, 9.03], [3.53, 8.2, 2.72], [10.67, 1.92, 2.86], [0.17, 10.32, 6.41], [5.85, 6.56, 2.25], [5.05, 0.93, 7.52], [2.98, 3.37, 7.93], [4.24, 9.64, 9.12], [1.94, 5.45, 9.92], [9.52, 6.33, 5.51], [7.85, 2.02, 3.43], [9.74, 8.77, 4.22], [7.63, 4.62, 5.18], [1.24, 9.09, 3.69], [2.29, 5.58, 4.18], [5.29, 5.49, 4.55], [9.53, 1.09, 0.58], [4.48, 1.75, 5.12], [1.23, 0.83, 0.89], [7.96, 8.75, 7.44], [10.36, 10.17, 2.42], [0.85, 7.8, 9.98], [0.91, 3.36, 9.56], [7.53, 8.74, 2.74], [1.92, 1.06, 5.2], [1.1, 5.97, 6.43], [8.92, 3.03, 9.57], [2.89, 10.28, 7.05], [7.33, 2.43, 0.82], [4.92, 5.17, 8.88], [6.62, 4.17, 2.65], [6.29, 7.45, 9.33], [10.33, 7.16, 8.01], [7.83, 7.36, 0.62], [8.92, 0.41, 7.94], [3.36, 2.47, 0.63], [9.59, 3.65, 1.26], [1.19, 4.11, 2.25], [9.88, 4.31, 3.84], [8.33, 6.3, 3.11], [7.2, 8.1, 5.13], [7.89, 10.56, 4.67], [3.61, 10.21, 4.22], [5.34, 2.0, 2.37], [9.74, 4.68, 7.53], [6.96, 1.8, 5.94], [2.86, 7.82, 5.31], [9.47, 1.63, 5.65]], "Si": [[6.87, 8.4, 10.55], [8.81, 5.4, 4.37], [8.65, 9.71, 8.55], [7.35, 7.23, 2.17], [6.82, 2.61, 2.33], [8.06, 1.33, 4.89], [3.91, 2.73, 2.12], [10.66, 0.78, 1.7], [2.64, 1.08, 0.19], [1.79, 2.44, 8.57], [6.32, 6.02, 8.63], [8.86, 2.53, 0.31], [4.43, 10.2, 7.62], [5.45, 2.05, 6.38], [6.21, 5.07, 5.84], [9.12, 4.55, 9.04], [10.52, 3.51, 2.59], [10.35, 6.04, 6.85], [5.4, 5.19, 2.96], [2.47, 6.26, 5.64], [1.89, 6.86, 10.71], [3.28, 1.0, 4.37], [6.68, 8.11, 6.66], [2.35, 5.16, 2.63], [8.12, 9.05, 4.2], [10.11, 0.87, 6.94], [1.59, 0.32, 6.59], [4.13, 4.47, 7.62], [4.34, 9.41, 10.72], [2.79, 8.83, 4.04]]}}, "density": {"method": "The volume that VASP's r²SCAN+rVV10 gave after the learned potential's quench.", "known_error": "It was 4% from the measured density (root mean square) in 45 oxide glasses and dense films.", "g_per_cm3": 2.48}, "thermal_conductivity": {"method": "Calculated by the harmonic theory of Allen and Feldman, in r²SCAN+rVV10 without spin, by our plane-wave PAW DFT code. That relaxed the cell's atoms again at its volume, to 0.003 eV/Å, and found its force constants by perturbation theory, at 500 eV and Γ. They were interpolated to 4×4×4 wavevectors, with the long-ranged forces of the Born charges. A mode's diffusivity sums its couplings to the others by the heat flux, and we gave that sum's delta function a Gaussian's standard deviation of 1.6 meV, which is four spacings of the lower half of the modes. The modes have Bose–Einstein statistics, and the structure is frozen at every temperature. Anharmonicity, the long free paths of sound waves, any electrons' heat and a film's interfaces are left out.", "known_error": "It usually reads low, and it failed its check on films. For about 55 bulk oxide glasses at room temperature, it gave a median 0.8 of the measured value, and 0.65 to 1.1 for eight in ten. About a quarter of those were measured as diffusivities, which we multiplied by our own heat capacities. For 19 oxide and nitride films the median was 0.8 too, but that range was 0.5 to 1.6, and it predicted the changes between one laboratory's films no better than assuming none. In–Zn and In–Ga–Zn oxides read 0.45 to 0.75, and no oxide of Hf or Zr could be checked. Other temperatures are nearly unchecked, and the cold values can be much lower still, as Si₃N₄'s was at 100 K.", "at_300_k_w_per_m_k": 1.02, "along_x_y_and_z_at_300_k_w_per_m_k": [1.18, 0.954, 0.936], "by_temperature_w_per_m_k": {"100 K": 0.48, "150 K": 0.688, "200 K": 0.836, "250 K": 0.943, "300 K": 1.02, "400 K": 1.13, "500 K": 1.2, "600 K": 1.25}}, "dielectric_response": {"method": "Perturbation theory in r²SCAN+rVV10 by our DFT code, on a shifted 2×2×2 mesh, with the ions' part from the harmonic modes at Γ. One soft mode can dominate that part in a cell.", "known_error": "These weren't themselves checked against measurements. In 356 oxide cells both constants were a median 2% above those of a method in VASP, whose static constant erred by about 25% against measured oxides. That one was 1.6 to 1.8 times too high for five of nine films with much La or Zr, and only 0.4 to 0.6 of the four highest measured constants, those of Nb₂O₅, SrTa₂O₆, LaLuO₃ and a bismuth borate.", "electronic_dielectric_constant": 2.43, "static_dielectric_constant": 4.57, "mean_born_charges_e": {"B": 2.2, "N": -1.96, "O": -1.68, "Si": 3.29}}, "run_times": ["r²SCAN+rVV10 relaxation, perturbation theory with a field and Allen–Feldman sums in our DFT code (97 atoms): 382 s on 16 vCPUs (AMD EPYC)."]}